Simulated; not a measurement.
{"material": "amorphous SiO₂/largely crystalline HfO₂ with an oxide layer of 50% Dy and 50% V", "family": "dipole layers between amorphous silica and largely crystalline hafnia", "design": {"dopant": "Dy", "codopant": "V", "share": 50}, "added_cations_1e14_per_cm2": {"Dy": 3.63, "V": 3.63}, "method": "Learned potentials made this structure. NEP89 quenched the two films, and PET-MAD relaxed them, and then, with every mass set to 25 u, melted the middle of the stack at 5000 K, held it at 3200 K for 4.5 ps, cooled it to 1400 K in 9 ps and then to 100 K, and relaxed it. r²SCAN in our DFT code at 500 eV (PAW, Γ point, dipole correction) then relaxed it for up to 12 steps, towards 0.12 eV/Å. Atoms tagged 0 stayed where the potentials put them, and those tagged 2 moved as one body. The undoped stacks' and crystalline oxides' values were calculated beforehand in our DFT code, with the same PAW files. A threshold shift is the vacuum step of a blank, which is the same stack with a layer of HfO₂, less this stack's. The learned potential is poor for open 4f shells, so it melted Y in place of Dy, and only the DFT relaxation tells the two apart. There Dy is trivalent, with its 4f electrons held in the core, so their levels are left out of the gap.", "check_against_measurements": "This method missed its check: for six elements, differences between mean shifts were 0.32 V off, where 0.25 was allowed and predicting no change gives 0.44. That supports a large change's direction, and not its size. The other quantities are unchecked. Measured with Dy alone, in other stacks: about −0.25 V from a 1 nm cap, of which an unknown share reached the interface (Van Elshocht et al., Journal of Vacuum Science and Technology B 27, 209, 2009). No measured shift was compared for V.", "limits": "There is no silicon channel, gate metal or fixed charge, and the layer was put at the interface by hand. The potentials have no explicit long-range electrostatics. PET-MAD's energies favour large dipoles more than r²SCAN's do, so it probably exaggerates differences between layers. The slab's free faces can set its gap. The melt's height is fixed by an assumed volume for each oxide, which the added thickness mostly repeats.", "note": "This is one small glass. Its step scatters from glass to glass by 0.6 to 1.2 V, depending on the layer, so only the mean of many is a prediction. A state's shares are as our DFT code divides it among the atoms, and another division would give other shares.", "caution": "Some of these results are doubtful; see the notes after them.", "zero_of_the_shifts": "The blank only adds HfO₂ to HfO₂, which should shift nothing, yet its vacuum step lies 0.26 ± 0.05 V from that of the stack with no layer, for an unknown cause. So the zero of these shifts is unsure by about that much, and those from the blank were mostly more negative than the measured ones.", "threshold_shift_of_all_cells_V": {"mean": -0.297, "standard_error": 0.083, "cells": 126, "mean_from_the_stack_with_no_layer": -0.037}, "r2SCAN": {"vacuum_step_hafnia_less_silica_eV": 1.078, "slab_gap_eV": 2.122, "highest_filled_state_shares": {"Si": 0.0, "O": 0.95, "Hf": 0.05, "Dy": 0.0, "V": 0.0}, "lowest_empty_state_shares": {"Si": 0.0, "O": 0.28, "Hf": 0.03, "Dy": 0.01, "V": 0.68}, "threshold_shift_V": -2.345, "largest_force_left_eV_per_angstrom": 1.493, "dopants": {"Dy": {"effective_coordination_number": 5.64, "oxygen_bond_angstrom": 2.308, "share_of_its_oxygens_on_Si": 0.38, "share_of_its_oxygens_on_Hf": 0.48}, "V": {"effective_coordination_number": 3.72, "oxygen_bond_angstrom": 1.718, "share_of_its_oxygens_on_Si": 0.12, "share_of_its_oxygens_on_Hf": 0.56}}, "Si_O_Si_bridges": 43, "oxygens_on_one_Si": 9, "O_O_bonds": 0}, "structure_from_the_learned_potentials": {"cell_angstrom": [10.5, 10.5, 30.0], "elements": "Si O Si O O O O O O Si O O Si O O O Si O O O Si O O O Si O O O O O Si O Si Si Si Si Si Si O O O O O Si Si O O O Si O O Si O Si Si O O Si O Si O O O O Si O O O O O Si O O O O Hf O O O O Hf O O Hf O Hf Hf O O O O O Hf O Hf O Hf O Hf Hf Hf O Hf O Hf O Hf O Hf O O Hf O O Hf O Hf O O O O O O Hf Hf Hf Hf O O O O Hf O O O O O O O O O Hf O O Dy O O O O O O O Dy O V O O V Dy O O O V O Dy V O O", "tags": "110101100111101110000000111110101111000111001001001010011001101110010001122221121222121211112112111212122211222112112211121112211222222211112212111111111111111111111111", "positions_angstrom": [[8.336, 1.795, 12.008], [8.448, 0.492, 12.951], [9.562, 9.841, 6.717], [10.487, 9.568, 12.502], [8.583, 8.67, 6.109], [9.807, 2.536, 11.916], [9.387, 9.136, 14.935], [3.155, 3.699, 8.272], [9.185, 4.072, 6.012], [3.984, 5.6, 11.662], [3.869, 8.812, 10.323], [0.377, 0.625, 10.402], [7.687, 8.359, 9.941], [2.905, 9.26, 8.005], [4.994, 6.871, 11.573], [6.085, 3.375, 10.264], [2.565, 8.938, 9.519], [1.441, 1.63, 7.708], [7.373, 2.01, 6.192], [2.531, 6.176, 7.722], [7.741, 3.559, 6.643], [5.068, 5.57, 8.002], [2.299, 7.861, 5.782], [6.284, 1.317, 8.463], [0.71, 2.042, 11.155], [1.197, 3.022, 9.968], [9.048, 9.238, 10.165], [4.753, 4.275, 12.187], [6.268, 9.769, 15.842], [8.574, 0.166, 7.734], [7.809, 6.571, 12.285], [7.752, 3.458, 8.299], [5.067, 8.469, 11.444], [7.044, 2.446, 9.366], [6.264, 3.852, 11.803], [9.689, 10.257, 13.841], [7.122, 0.737, 7.207], [2.515, 6.272, 6.104], [0.587, 4.054, 7.728], [1.781, 2.031, 12.299], [3.036, 2.389, 14.626], [3.402, 5.524, 10.138], [2.121, 0.061, 5.804], [1.067, 1.28, 6.139], [9.63, 5.577, 14.218], [4.037, 5.784, 5.628], [10.129, 0.573, 5.804], [1.166, 8.733, 10.182], [3.575, 5.255, 8.556], [0.416, 9.106, 7.229], [7.199, 5.083, 12.117], [7.108, 8.424, 6.808], [9.185, 4.025, 14.188], [5.492, 5.781, 6.442], [1.964, 9.177, 6.679], [6.382, 9.036, 10.691], [4.665, 7.675, 14.939], [1.657, 3.068, 8.444], [7.347, 8.009, 8.368], [2.195, 6.176, 14.192], [7.955, 6.997, 10.72], [6.373, 9.893, 6.649], [6.998, 7.492, 13.297], [2.817, 5.862, 12.717], [10.422, 9.66, 10.902], [0.985, 2.749, 5.43], [1.237, 5.369, 5.556], [7.964, 1.62, 10.426], [6.233, 7.219, 6.176], [6.572, 4.59, 6.115], [0.334, 4.105, 6.127], [9.316, 6.369, 12.843], [1.977, 1.327, 18.895], [2.411, 8.184, 22.75], [0.648, 3.25, 24.565], [4.16, 7.07, 23.036], [5.905, 5.664, 22.551], [7.725, 5.831, 17.763], [6.559, 0.587, 18.28], [7.664, 0.443, 24.502], [5.786, 0.389, 20.203], [4.156, 3.254, 24.563], [0.654, 0.441, 24.508], [4.153, 1.819, 23.038], [9.443, 1.616, 18.607], [0.66, 7.067, 23.043], [9.447, 5.906, 20.473], [7.651, 3.253, 24.561], [8.03, 4.265, 20.842], [3.439, 6.035, 18.449], [6.179, 8.93, 19.914], [6.323, 5.123, 15.768], [9.402, 4.403, 24.138], [2.532, 8.459, 17.908], [4.267, 7.989, 18.959], [2.398, 0.407, 22.553], [9.158, 2.594, 20.244], [0.444, 5.829, 17.147], [10.217, 1.545, 16.831], [2.401, 4.402, 24.138], [2.681, 10.45, 17.73], [5.903, 2.935, 22.743], [2.257, 4.559, 17.197], [4.152, 5.694, 24.504], [0.649, 1.817, 23.036], [4.166, 8.502, 24.565], [7.352, 7.562, 19.011], [0.789, 6.538, 20.878], [5.904, 4.404, 24.132], [7.659, 8.503, 24.563], [5.91, 8.187, 22.741], [5.452, 5.154, 17.65], [0.555, 2.329, 20.971], [9.402, 5.663, 22.557], [2.63, 5.712, 20.372], [4.27, 1.621, 20.867], [9.412, 9.655, 24.134], [9.413, 8.185, 22.749], [3.904, 4.203, 20.82], [5.672, 1.9, 14.867], [4.044, 3.882, 17.103], [0.664, 8.5, 24.57], [8.168, 8.908, 17.443], [5.998, 4.385, 20.623], [2.474, 2.529, 20.309], [7.655, 1.819, 23.032], [5.912, 9.652, 24.133], [7.893, 7.059, 20.913], [9.46, 7.217, 18.845], [5.907, 0.41, 22.551], [7.65, 5.695, 24.51], [7.659, 7.07, 23.037], [4.156, 0.443, 24.506], [2.401, 2.931, 22.753], [9.408, 0.41, 22.546], [2.396, 5.659, 22.555], [1.855, 4.13, 19.228], [7.477, 1.598, 20.834], [3.815, 7.272, 20.81], [3.405, 10.122, 15.234], [0.654, 5.692, 24.515], [2.411, 9.652, 24.138], [8.249, 1.212, 16.144], [9.402, 2.937, 22.744], [0.928, 2.919, 14.063], [7.072, 2.671, 12.636], [5.706, 7.452, 17.546], [9.709, 4.39, 19.088], [4.122, 10.044, 19.126], [5.879, 6.095, 19.601], [8.994, 3.708, 16.74], [10.452, 1.034, 14.558], [7.338, 3.29, 15.218], [2.118, 7.832, 14.217], [7.318, 10.415, 16.925], [9.082, 6.4, 15.517], [0.761, 5.399, 14.114], [9.33, 5.149, 17.519], [10.364, 8.195, 16.918], [0.675, 10.291, 17.035], [4.003, 1.326, 16.979], [2.838, 5.587, 15.497], [3.661, 8.729, 14.272], [4.454, 9.216, 12.737], [6.939, 7.414, 15.512], [4.15, 1.397, 15.317], [1.073, 2.991, 16.406], [6.104, 3.663, 18.819]]}, "structure_after_r2SCAN": {"cell_angstrom": [10.5, 10.5, 30.0], "elements": "Si O Si O O O O O O Si O O Si O O O Si O O O Si O O O Si O O O O O Si O Si Si Si Si Si Si O O O O O Si Si O O O Si O O Si O Si Si O O Si O Si O O O O Si O O O O O Si O O O O Hf O O O O Hf O O Hf O Hf Hf O O O O O Hf O Hf O Hf O Hf Hf Hf O Hf O Hf O Hf O Hf O O Hf O O Hf O Hf O O O O O O Hf Hf Hf Hf O O O O Hf O O O O O O O O O Hf O O Dy O O O O O O O Dy O V O O V Dy O O O V O Dy V O O", "tags": "110101100111101110000000111110101111000111001001001010011001101110010001122221121222121211112112111212122211222112112211121112211222222211112212111111111111111111111111", "positions_angstrom": [[8.428, 1.743, 11.956], [8.61, 0.509, 12.981], [9.562, 9.841, 6.717], [10.603, 9.532, 12.412], [8.583, 8.67, 6.109], [9.872, 2.461, 11.769], [9.614, 9.071, 14.842], [3.155, 3.699, 8.272], [9.185, 4.072, 6.012], [4.206, 5.707, 11.594], [4.064, 8.907, 10.258], [0.571, 0.577, 10.327], [7.835, 8.372, 9.902], [2.905, 9.26, 8.005], [5.268, 6.887, 11.284], [6.053, 3.257, 10.287], [2.709, 8.949, 9.543], [1.441, 1.63, 7.708], [7.373, 2.01, 6.192], [2.531, 6.176, 7.722], [7.741, 3.559, 6.643], [5.068, 5.57, 8.002], [2.299, 7.861, 5.782], [6.284, 1.317, 8.463], [0.8, 2.003, 11.114], [1.222, 3.044, 9.958], [9.214, 9.241, 10.039], [4.936, 4.395, 12.207], [6.792, 9.459, 15.818], [8.574, 0.166, 7.734], [8.079, 6.411, 12.101], [7.752, 3.458, 8.299], [5.256, 8.491, 11.378], [7.063, 2.417, 9.371], [6.381, 3.809, 11.782], [9.892, 10.217, 13.777], [7.122, 0.737, 7.207], [2.515, 6.272, 6.104], [0.587, 4.054, 7.728], [1.913, 2.009, 12.214], [3.481, 2.285, 14.455], [3.458, 5.526, 10.142], [2.121, 0.061, 5.804], [1.067, 1.28, 6.139], [10.0, 5.463, 14.002], [4.037, 5.784, 5.628], [10.129, 0.573, 5.804], [1.324, 8.653, 10.199], [3.575, 5.255, 8.556], [0.416, 9.106, 7.229], [7.474, 4.945, 11.782], [7.108, 8.424, 6.808], [9.62, 3.898, 14.05], [5.492, 5.781, 6.442], [1.964, 9.177, 6.679], [6.601, 9.094, 10.709], [5.051, 7.676, 14.961], [1.657, 3.068, 8.444], [7.347, 8.009, 8.368], [2.535, 6.159, 14.192], [8.186, 6.989, 10.588], [6.373, 9.893, 6.649], [7.267, 7.241, 13.178], [3.174, 6.204, 12.689], [10.577, 9.621, 10.818], [0.985, 2.749, 5.43], [1.237, 5.369, 5.556], [7.983, 1.553, 10.394], [6.233, 7.219, 6.176], [6.572, 4.59, 6.115], [0.334, 4.105, 6.127], [9.598, 6.167, 12.602], [2.37, 0.524, 19.175], [2.992, 7.69, 22.62], [1.229, 2.757, 24.435], [4.741, 6.577, 22.907], [6.487, 5.17, 22.421], [8.278, 5.286, 17.706], [7.102, 0.198, 18.227], [8.246, -0.05, 24.372], [6.352, -0.106, 20.138], [4.737, 2.761, 24.434], [1.236, -0.052, 24.378], [4.735, 1.326, 22.909], [10.003, 1.195, 18.486], [1.241, 6.574, 22.914], [10.021, 5.422, 20.363], [8.233, 2.76, 24.431], [8.6, 3.799, 20.631], [4.068, 5.491, 18.238], [6.787, 8.448, 19.773], [6.887, 4.79, 15.618], [9.984, 3.91, 24.008], [3.148, 7.956, 17.829], [4.871, 7.533, 18.854], [2.98, -0.086, 22.424], [9.729, 2.112, 20.152], [0.979, 5.423, 16.912], [10.747, 1.164, 16.701], [2.983, 3.909, 24.009], [3.144, 9.958, 17.791], [6.485, 2.441, 22.614], [2.795, 4.247, 17.042], [4.734, 5.201, 24.375], [1.231, 1.323, 22.906], [4.748, 8.009, 24.435], [7.952, 7.093, 18.871], [1.375, 6.021, 20.733], [6.486, 3.911, 24.003], [8.241, 8.01, 24.433], [6.492, 7.694, 22.612], [6.035, 4.758, 17.483], [1.127, 1.981, 20.877], [9.984, 5.17, 22.428], [3.207, 5.2, 20.265], [4.858, 1.163, 20.751], [9.994, 9.162, 24.004], [9.995, 7.691, 22.62], [4.501, 3.746, 20.736], [6.124, 1.674, 15.134], [4.591, 3.431, 16.623], [1.246, 8.006, 24.441], [8.711, 8.519, 17.358], [6.545, 3.928, 20.477], [3.037, 2.0, 20.21], [8.237, 1.326, 22.902], [6.494, 9.159, 24.004], [8.491, 6.594, 20.767], [10.039, 6.668, 18.642], [6.489, -0.083, 22.421], [8.232, 5.202, 24.38], [8.241, 6.577, 22.908], [4.738, -0.05, 24.377], [2.982, 2.438, 22.623], [9.99, -0.084, 22.417], [2.978, 5.165, 22.425], [2.547, 3.584, 19.02], [8.058, 1.121, 20.721], [4.367, 6.759, 20.659], [3.973, 10.163, 15.185], [1.235, 5.198, 24.385], [2.993, 9.159, 24.009], [8.726, 0.925, 16.108], [9.983, 2.444, 22.615], [1.393, 2.859, 14.091], [7.184, 2.627, 12.631], [6.3, 7.001, 17.409], [10.4, 3.921, 18.959], [4.711, 9.55, 19.086], [6.434, 5.654, 19.461], [9.605, 3.327, 16.586], [10.772, 0.949, 14.445], [7.912, 2.954, 15.129], [2.405, 7.759, 14.534], [7.874, 10.075, 16.869], [9.53, 6.336, 15.289], [1.134, 5.372, 13.912], [9.93, 4.717, 17.478], [10.8, 7.841, 16.679], [1.201, 9.904, 16.865], [4.242, 1.028, 17.222], [3.231, 5.247, 15.275], [3.986, 8.727, 14.364], [4.642, 9.105, 12.715], [7.349, 7.252, 15.365], [4.534, 1.737, 15.667], [1.633, 2.622, 16.384], [6.526, 3.227, 18.639]]}, "notes_on_the_results": {"known_limit": "Where our DFT code holds a lanthanide's 4f shell in the core, it uses pslibrary's PAW files with an added f projector. That projector was set by agreement with VASP, so a repeat in VASP isn't wholly independent. "}, "run_times": ["melt and quench of 2 cells with the learned potential PET-MAD, 64 runs (168 atoms): 2,543 to 5,725 s each on 4 vCPUs (AMD EPYC, Intel Xeon).", "r²SCAN relaxation in our DFT code, 128 runs (168 atoms): 115 to 1,198 s each on 16 vCPUs (AMD EPYC, Intel Xeon).", "HSE06 single point in our DFT code, 4 runs (168 atoms): 693 to 1,513 s each on 16 vCPUs (AMD EPYC, Intel Xeon)."]}